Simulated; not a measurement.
{"formula": "Ti4Ni3Rh", "space_group": "R-3m", "property": "Bader charges", "method": {"name": "r²SCAN, with Bader's analysis of the density", "program": "our DFT code", "known_error": "In our tests on over 100 crystals, our DFT code's and VASP's mean charges of an element differed by 0.01 e in the median, and by about 0.3 e at most, in perchlorates, where our DFT code's match a calculation with all the electrons."}, "notes": ["Sites are numbered by element in the order of the structure's list, and are given only where an element's atoms differ by 0.05 e or more.", "A Bader charge is not an oxidation state: in a salt it's usually smaller, and in an alloy it also counts how the atoms share the space.", "Our own script averages the atoms' charges, and gives any maximum of the density on a bond between two like atoms of a non-metal or metalloid to those atoms.", "Electrons between the atoms, as in an electride, count as an atom's unless the density has a maximum there.", "The remaining notes are on the crystal's structure and ground state.", "r²SCAN can give a metal moments that are too large, or that the real one lacks, and can choose the wrong order."], "caution": "The crystal's structure or ground state is in some doubt; see the notes after the results.", "values": {"mean_charges_e": {"Ti": 1.34, "Ni": -1.25, "Rh": -1.62}, "charges_of_unlike_sites_e": {"Ti1": 1.41, "Ti2": 1.28, "Ni1": -1.48, "Ni2": -1.14}, "mean_basin_volumes_Å3": {"Ti": 10.1, "Ni": 16.5, "Rh": 20.3}}, "structure": {"cell": {"a": 4.256, "c": 21.025}, "sites": [["Ti", "6c", 0, 0, 0.1198], ["Ti", "6c", 0, 0, 0.3698], ["Ni", "3a", 0, 0, 0], ["Ni", "6c", 0, 0, 0.2408], ["Rh", "3b", 0, 0, 0.5]], "relaxed_in": "r²SCAN", "starting_structure": "a calculated one from the Alexandria database"}, "ground_state": {"method": "r²SCAN", "program": "our DFT code", "energy_above_hull_meV_per_atom": 64, "magnetic_order": "ferromagnetic", "kind_of_order_is_decided_in_this_method": false}, "notes_on_the_results": {"notes": ["The remaining notes are on the crystal's structure and ground state.", "The magnetic order is undecided, since the lowest states are too close to rank with confidence."]}, "run_times": {"this_property": ["Our DFT code, r²SCAN single point with Bader charges (8 atoms, 864 k-points, spin-polarised): 2.0 min on 4 vCPUs (AMD EPYC)."]}}